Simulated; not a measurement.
{"pair": "Br–Y", "atomic_numbers": [35, 39], "series": ["Short-range repulsion between Br and another atom", "Short-range repulsion between Y and another atom"], "about": "The energy of two neutral atoms as they're pushed together, over that of the separate atoms in the same method. It sets how an ion scatters and slows in plasma etching, sputtering and implantation. Each value is that of the lowest electronic state found with the nuclei at rest. A real collision can be too fast to stay in that state, and can eject electrons, and in a solid the neighbours change the last few eV.", "method": "All-electron calculations in PySCF, spin-unrestricted, with scalar relativity (spin-free X2C), Gaussian nuclei, density fitting and no spin–orbit coupling. The basis is Dyall's uncontracted all-electron triple-zeta one, to which we added even-tempered diffuse functions, and d and f functions in its gaps. It has no counterpoise correction. Of the functionals, r²SCAN is the main one, and only ωB97M-V has a term for dispersion.", "search": "At each distance r²SCAN searched the spins and the numbers of filled σ, π, δ and φ orbitals, in the like double-zeta basis, with real orbitals and the symmetry C2v. It moved one electron at a time, tried the neighbouring distances' configurations and orbitals, and tried opposite spins on the two atoms. The other methods ranked up to twelve of its configurations within 2 eV of its lowest, in that basis. Its own lowest few and each of theirs were then run in the triple-zeta basis, where each method gives its lowest. They all start from r²SCAN's orbitals, so they can miss a state that it puts higher or lacks, as where Hartree–Fock would part the two spins further, or slide into another of the same symmetry. No solution's stability was tested, so one may be a saddle point, and too high. For each free atom, up to eight within 2 eV were run in every method. A d-block atom was also run from every high-spin filling of its s and d orbitals, and of their hybrids. Under about 100 eV, Hartree–Fock then made a like search of its own for the pair, and gives the lower of its two results. MP2 and CCSD(T) weren't run on that search's states.", "correlated_methods": "CCSD(T) is unrestricted MP2 in the triple-zeta basis, plus the difference between CCSD(T) and MP2 in the double-zeta one, without its highest empty orbitals. For the pair it's the lowest over the configurations that are lowest in r²SCAN, ωB97M-V or MP2. A run with an amplitude over 0.6 has broken down, and isn't counted, for the pair or for an atom. CCSD(T) also needs the same Hartree–Fock determinant in both bases. So under 100 eV it isn't given where a jump in the difference between their MP2 correlation energies suggests otherwise, as at about 0.2% of points. MP2 and CCSD(T) correlate the outer 28 of the 74 electrons, and are given only at distances where a gap still lies between those and the rest. In MP2 tests of four heavy pairs that freeze shallow shells, that raised the repulsion by up to 4% at 20 to 110 eV, and by up to 16% at a few eV.", "formulas": "ZBL, Kr–C and Molière aren't calculations of this pair. They're the general screened Coulomb formulas that simulators of sputtering and implantation use, with the last two on Firsov's screening length, as in SDTrimSP's manual (Mutzke et al., report IPP 2019-02).", "numerical_checks": "A sample of 89 pairs was searched again, about twice as widely. Atoms with open d shells are the hardest to search, and there is one such atom in 39 of those pairs, and two in 14. Of the sample's 1845 distances, the second search was over 0.05 eV lower at 5 (at worst by 0.08 eV, for Mg–La at 2.2 Å, or 4% of its energy of 2.11 eV), and the first at 4 (at worst by 0.12 eV, for Br–Zr at 2 Å, or 7.1% of its energy of -1.67 eV). At 24 test geometries of 12 pairs, a much finer grid, exact integrals on the same density, and dropping fewer nearly dependent functions each moved r²SCAN's repulsion by at most 0.004 eV, and at most 0.7%.", "lab_check": "This sort of pair hasn't been checked against measurements, which we have only for pairs of noble gases. Pairs of noble gases missed our check against 26 curves of 14 pairs, which were fitted to the scattering of fast beams between 1954 and 1974, and mostly come from one review (Leonas, Sov. Phys. Usp. 15, 266 (1973)). At the middles of those curves, from 0.4 to 78 eV, r²SCAN's closest approach is off by a mean 5.4% (the mark was 5%, the signed mean is +3.7% and the worst 13%), CCSD(T)'s by 5.4% and the ZBL formula's by 9.7%. In its changes between pairs, of a mean 0.61 Å, r²SCAN is off by 21% (the mark was a third), with the right sign in 219 of the 222 over 0.1 Å.", "doubts": ["Some of these results are doubtful; see the notes after them."], "free_atoms_in_r²SCAN": {"Br": {"spin": 1, "highest_filled_level_eV": -7.75}, "Y": {"spin": 1, "highest_filled_level_eV": -3.2}}, "energies_eV": [{"distance_Å": 0.3, "r²SCAN": 8666.0, "LDA": 8645.0, "PBE0": 8661.0, "ωB97M-V": 8666.7, "Hartree–Fock": 8676.1, "ZBL": 8739.9, "Kr–C": 8506.6, "Molière": 8922.4}, {"distance_Å": 0.35, "r²SCAN": 5839.1, "LDA": 5820.9, "PBE0": 5835.8, "ωB97M-V": 5840.9, "Hartree–Fock": 5853.1, "MP2": 5846.9, "CCSD(T)": 5848.7, "ZBL": 5881.5, "Kr–C": 5735.3, "Molière": 6278.1}, {"distance_Å": 0.4, "r²SCAN": 4043.5, "LDA": 4028.7, "PBE0": 4040.5, "ωB97M-V": 4045.1, "Hartree–Fock": 4053.5, "MP2": 4049.4, "CCSD(T)": 4050.9, "ZBL": 4094.9, "Kr–C": 3990.5, "Molière": 4558.4}, {"distance_Å": 0.45, "r²SCAN": 2919.2, "LDA": 2906.9, "PBE0": 2917.0, "ωB97M-V": 2920.9, "Hartree–Fock": 2928.2, "MP2": 2924.5, "CCSD(T)": 2925.9, "ZBL": 2929.9, "Kr–C": 2847.8, "Molière": 3384.9}, {"distance_Å": 0.5, "r²SCAN": 2169.7, "LDA": 2158.8, "PBE0": 2168.9, "ωB97M-V": 2171.7, "Hartree–Fock": 2183.6, "MP2": 2175.0, "CCSD(T)": 2177.3, "ZBL": 2143.5, "Kr–C": 2075.6, "Molière": 2555.6}, {"distance_Å": 0.6, "r²SCAN": 1158.9, "LDA": 1151.8, "PBE0": 1158.1, "ωB97M-V": 1160.2, "Hartree–Fock": 1165.3, "MP2": 1160.1, "CCSD(T)": 1161.7, "ZBL": 1208.6, "Kr–C": 1159.9, "Molière": 1508.5}, {"distance_Å": 0.7, "r²SCAN": 668.4, "LDA": 663.0, "PBE0": 668.1, "ωB97M-V": 669.7, "Hartree–Fock": 674.3, "MP2": 668.9, "CCSD(T)": 670.5, "ZBL": 718.1, "Kr–C": 683.1, "Molière": 919.5}, {"distance_Å": 0.8, "r²SCAN": 415.5, "LDA": 411.0, "PBE0": 415.4, "ωB97M-V": 416.7, "Hartree–Fock": 421.5, "MP2": 415.9, "CCSD(T)": 417.5, "ZBL": 443.6, "Kr–C": 418.2, "Molière": 573.0}, {"distance_Å": 0.9, "r²SCAN": 271.2, "LDA": 267.1, "PBE0": 271.1, "ωB97M-V": 272.2, "Hartree–Fock": 277.3, "MP2": 271.4, "CCSD(T)": 273.0, "ZBL": 282.5, "Kr–C": 263.6, "Molière": 362.9}, {"distance_Å": 1.0, "r²SCAN": 181.1, "LDA": 177.4, "PBE0": 181.0, "ωB97M-V": 182.0, "Hartree–Fock": 186.7, "MP2": 181.3, "CCSD(T)": 182.8, "ZBL": 184.4, "Kr–C": 169.8, "Molière": 232.8}, {"distance_Å": 1.1, "r²SCAN": 121.8, "LDA": 118.7, "PBE0": 121.8, "ωB97M-V": 123.1, "Hartree–Fock": 126.6, "MP2": 122.2, "CCSD(T)": 123.5, "ZBL": 123.0, "Kr–C": 111.3, "Molière": 150.8}, {"distance_Å": 1.2, "r²SCAN": 82.44, "LDA": 79.87, "PBE0": 82.62, "ωB97M-V": 83.61, "Hartree–Fock": 86.88, "MP2": 82.99, "CCSD(T)": 83.9, "ZBL": 83.63, "Kr–C": 73.83, "Molière": 98.54}, {"distance_Å": 1.3, "r²SCAN": 56.0, "LDA": 54.04, "PBE0": 56.2, "ωB97M-V": 57.47, "Hartree–Fock": 60.14, "MP2": 56.6, "CCSD(T)": 57.58, "ZBL": 57.85, "Kr–C": 49.48, "Molière": 64.83}, {"distance_Å": 1.4, "r²SCAN": 38.1, "LDA": 35.62, "PBE0": 37.93, "ωB97M-V": 38.54, "Hartree–Fock": 41.98, "MP2": 37.73, "CCSD(T)": 38.59, "ZBL": 40.65, "Kr–C": 33.43, "Molière": 42.91}, {"distance_Å": 1.5, "r²SCAN": 24.74, "LDA": 22.45, "PBE0": 24.48, "ωB97M-V": 25.0, "Hartree–Fock": 28.14, "MP2": 24.27, "CCSD(T)": 25.08, "ZBL": 28.98, "Kr–C": 22.73, "Molière": 28.54}, {"distance_Å": 1.6, "r²SCAN": 15.39, "LDA": 13.35, "PBE0": 15.14, "ωB97M-V": 15.58, "Hartree–Fock": 18.38, "MP2": 14.91, "CCSD(T)": 15.67, "ZBL": 20.94, "Kr–C": 15.54, "Molière": 19.07}, {"distance_Å": 1.8, "r²SCAN": 4.245, "LDA": 2.619, "PBE0": 4.049, "ωB97M-V": 4.332, "Hartree–Fock": 6.529, "MP2": 3.79, "CCSD(T)": 4.386, "ZBL": 11.32, "Kr–C": 7.361, "Molière": 8.612}, {"distance_Å": 2.0, "r²SCAN": -1.137, "LDA": -2.447, "PBE0": -1.288, "ωB97M-V": -1.137, "Hartree–Fock": 0.576, "MP2": -1.581, "CCSD(T)": -1.134, "ZBL": 6.368, "Kr–C": 3.534, "Molière": 3.938}, {"distance_Å": 2.2, "r²SCAN": -3.537, "LDA": -4.616, "PBE0": -3.657, "ωB97M-V": -3.603, "Hartree–Fock": -2.244, "MP2": -3.984, "CCSD(T)": -3.652, "ZBL": 3.695, "Kr–C": 1.714, "Molière": 1.818}], "closest_approach": {"about": "The turning point of a head-on collision with that energy in the centre-of-mass frame, by interpolating each method's energies.", "values": [{"energy_eV": 1, "distance_Å": {"r²SCAN": 1.901, "LDA": 1.849, "PBE0": 1.895, "ωB97M-V": 1.903, "Hartree–Fock": 1.98, "MP2": 1.885, "CCSD(T)": 1.904, "ZBL": 2.716, "Kr–C": 2.351, "Molière": 2.356}, "formulas'_errors_in_%_of_r²SCAN's_distance": {"ZBL": 42.9, "Kr–C": 23.6, "Molière": 23.9}, "of_the_methods_but_Hartree–Fock": {"spread_in_%_of_r²SCAN's_distance": 2.9, "against_ZBL": "all stop the atoms closer together"}}, {"energy_eV": 3, "distance_Å": {"r²SCAN": 1.835, "LDA": 1.789, "PBE0": 1.829, "ωB97M-V": 1.837, "Hartree–Fock": 1.901, "MP2": 1.822, "CCSD(T)": 1.838, "ZBL": 2.279, "Kr–C": 2.045, "Molière": 2.07}, "formulas'_errors_in_%_of_r²SCAN's_distance": {"ZBL": 24.2, "Kr–C": 11.5, "Molière": 12.8}, "of_the_methods_but_Hartree–Fock": {"spread_in_%_of_r²SCAN's_distance": 2.7, "against_ZBL": "all stop the atoms closer together"}}, {"energy_eV": 10, "distance_Å": {"r²SCAN": 1.679, "LDA": 1.648, "PBE0": 1.675, "ωB97M-V": 1.681, "Hartree–Fock": 1.726, "MP2": 1.671, "CCSD(T)": 1.683, "ZBL": 1.842, "Kr–C": 1.718, "Molière": 1.762}, "formulas'_errors_in_%_of_r²SCAN's_distance": {"ZBL": 9.7, "Kr–C": 2.3, "Molière": 5.0}, "of_the_methods_but_Hartree–Fock": {"spread_in_%_of_r²SCAN's_distance": 2.1, "against_ZBL": "all stop the atoms closer together"}}, {"energy_eV": 30, "distance_Å": {"r²SCAN": 1.457, "LDA": 1.438, "PBE0": 1.455, "ωB97M-V": 1.459, "Hartree–Fock": 1.484, "MP2": 1.453, "CCSD(T)": 1.459, "ZBL": 1.49, "Kr–C": 1.428, "Molière": 1.488}, "formulas'_errors_in_%_of_r²SCAN's_distance": {"ZBL": 2.3, "Kr–C": -2.0, "Molière": 2.1}, "of_the_methods_but_Hartree–Fock": {"spread_in_%_of_r²SCAN's_distance": 1.4, "against_ZBL": "all stop the atoms closer together"}}, {"energy_eV": 100, "distance_Å": {"r²SCAN": 1.15, "LDA": 1.143, "PBE0": 1.151, "ωB97M-V": 1.153, "Hartree–Fock": 1.162, "MP2": 1.152, "CCSD(T)": 1.154, "ZBL": 1.153, "Kr–C": 1.126, "Molière": 1.197}, "formulas'_errors_in_%_of_r²SCAN's_distance": {"ZBL": 0.2, "Kr–C": -2.1, "Molière": 4.0}, "of_the_methods_but_Hartree–Fock": {"spread_in_%_of_r²SCAN's_distance": 1.0, "against_ZBL": "they disagree on the sign"}}, {"energy_eV": 300, "distance_Å": {"r²SCAN": 0.876, "LDA": 0.872, "PBE0": 0.876, "ωB97M-V": 0.877, "Hartree–Fock": 0.881, "MP2": 0.876, "CCSD(T)": 0.877, "ZBL": 0.886, "Kr–C": 0.871, "Molière": 0.943}, "formulas'_errors_in_%_of_r²SCAN's_distance": {"ZBL": 1.2, "Kr–C": -0.5, "Molière": 7.6}, "of_the_methods_but_Hartree–Fock": {"spread_in_%_of_r²SCAN's_distance": 0.6, "against_ZBL": "all stop the atoms closer together"}}, {"energy_eV": 1000, "distance_Å": {"r²SCAN": 0.626, "LDA": 0.624, "PBE0": 0.625, "ωB97M-V": 0.626, "Hartree–Fock": 0.627, "MP2": 0.626, "CCSD(T)": 0.626, "ZBL": 0.635, "Kr–C": 0.627, "Molière": 0.683}, "formulas'_errors_in_%_of_r²SCAN's_distance": {"ZBL": 1.6, "Kr–C": 0.3, "Molière": 9.1}, "of_the_methods_but_Hartree–Fock": {"spread_in_%_of_r²SCAN's_distance": 0.3, "against_ZBL": "all stop the atoms closer together"}}, {"energy_eV": 3000, "distance_Å": {"r²SCAN": 0.4456, "LDA": 0.445, "PBE0": 0.4455, "ωB97M-V": 0.4457, "Hartree–Fock": 0.4461, "MP2": 0.4459, "CCSD(T)": 0.446, "ZBL": 0.4463, "Kr–C": 0.4421, "Molière": 0.4712}, "formulas'_errors_in_%_of_r²SCAN's_distance": {"ZBL": 0.2, "Kr–C": -0.8, "Molière": 5.7}, "of_the_methods_but_Hartree–Fock": {"spread_in_%_of_r²SCAN's_distance": 0.2, "against_ZBL": "all stop the atoms closer together"}}]}, "momentum_transfer_cross_section": {"about": "The classical scattering integral of 1 − cos θ over the impact area, at that energy in the centre-of-mass frame, by our own quadrature. A calculated curve counts only where it's positive, so the pair's attraction is left out. The nuclear stopping is the energy that the moving atom loses to one at rest, integrated over the impact area, and so is that area times half its loss in a head-on collision. It's for the elements' mean masses, and leaves out electronic stopping.", "values": [{"energy_eV": 100, "area_Å²": {"r²SCAN": 4.92, "LDA": 4.85, "PBE0": 4.92, "ωB97M-V": 4.95, "Hartree–Fock": 5.05, "MP2": 4.93, "CCSD(T)": 4.96, "ZBL": 4.87, "Kr–C": 4.61, "Molière": 5.13}, "formulas'_errors_in_%_of_r²SCAN's_area": {"ZBL": -0.9, "Kr–C": -6.2, "Molière": 4.4}, "nuclear_stopping": {"Br on Y": {"energy_in_the_laboratory_eV": 190, "eV_Å²": {"r²SCAN": 465.0, "ZBL": 461.0}}, "Y on Br": {"energy_in_the_laboratory_eV": 211, "eV_Å²": {"r²SCAN": 518.0, "ZBL": 513.0}}}}, {"energy_eV": 300, "area_Å²": {"r²SCAN": 2.95, "LDA": 2.93, "PBE0": 2.95, "ωB97M-V": 2.96, "Hartree–Fock": 3.0, "MP2": 2.96, "CCSD(T)": 2.97, "ZBL": 2.95, "Kr–C": 2.85, "Molière": 3.29}, "formulas'_errors_in_%_of_r²SCAN's_area": {"ZBL": -0.1, "Kr–C": -3.5, "Molière": 11.5}, "nuclear_stopping": {"Br on Y": {"energy_in_the_laboratory_eV": 570, "eV_Å²": {"r²SCAN": 839.0, "ZBL": 838.0}}, "Y on Br": {"energy_in_the_laboratory_eV": 634, "eV_Å²": {"r²SCAN": 933.0, "ZBL": 933.0}}}}, {"energy_eV": 1000, "area_Å²": {"r²SCAN": 1.53, "LDA": 1.52, "PBE0": 1.53, "ωB97M-V": 1.53, "Hartree–Fock": 1.53, "MP2": 1.53, "CCSD(T)": 1.53, "ZBL": 1.58, "Kr–C": 1.53, "Molière": 1.82}, "formulas'_errors_in_%_of_r²SCAN's_area": {"ZBL": 3.3, "Kr–C": 0.6, "Molière": 19.2}, "nuclear_stopping": {"Br on Y": {"energy_in_the_laboratory_eV": 1899, "eV_Å²": {"r²SCAN": 1440.0, "ZBL": 1490.0}}, "Y on Br": {"energy_in_the_laboratory_eV": 2113, "eV_Å²": {"r²SCAN": 1610.0, "ZBL": 1660.0}}}}, {"energy_eV": 3000, "area_Å²": {"r²SCAN": 0.808, "LDA": 0.805, "PBE0": 0.807, "ωB97M-V": 0.808, "Hartree–Fock": 0.81, "MP2": 0.809, "CCSD(T)": 0.809, "ZBL": 0.812, "Kr–C": 0.795, "Molière": 0.928}, "formulas'_errors_in_%_of_r²SCAN's_area": {"ZBL": 0.6, "Kr–C": -1.5, "Molière": 14.9}, "nuclear_stopping": {"Br on Y": {"energy_in_the_laboratory_eV": 5696, "eV_Å²": {"r²SCAN": 2290.0, "ZBL": 2310.0}}, "Y on Br": {"energy_in_the_laboratory_eV": 6338, "eV_Å²": {"r²SCAN": 2550.0, "ZBL": 2570.0}}}}]}, "electronic_states": {"about": "In r²SCAN. The screening is the energy as a share of the bare nuclei's repulsion. The spin is the excess of electrons with one spin over those with the other, or 2S. Where S² is well over S(S + 1), the determinant mixes several spin states, and its spin needn't be the true ground state's. Other methods' spins are given where their lowest configuration's differs. A dipole is positive if the second atom's end is. The next configuration's energy is over the lowest's, and is given only where one that was run lies within 1 eV. It has to differ in its numbers of σ, π, δ or φ electrons, or of doubly filled orbitals.", "values": [{"distance_Å": 0.3, "screening": 0.132, "electrons": "29 σ, 32 π, 12 δ, 1 φ", "spin": 2, "S²": 2.0, "highest_filled_level_eV": -1.77, "dipole_D": -1.56, "starts_tried": 11}, {"distance_Å": 0.35, "screening": 0.104, "electrons": "28 σ, 34 π, 12 δ", "spin": 2, "S²": 2.0, "highest_filled_level_eV": -4.48, "dipole_D": -1.5, "starts_tried": 17}, {"distance_Å": 0.4, "screening": 0.0823, "electrons": "28 σ, 34 π, 12 δ", "spin": 2, "S²": 2.0, "highest_filled_level_eV": -4.42, "dipole_D": 0.74, "next_configuration_eV": 0.89, "starts_tried": 12}, {"distance_Å": 0.45, "screening": 0.0668, "electrons": "28 σ, 34 π, 12 δ", "spin": 2, "S²": 2.0, "highest_filled_level_eV": -4.06, "dipole_D": 0.42, "next_configuration_eV": 0.85, "starts_tried": 11}, {"distance_Å": 0.5, "screening": 0.0552, "electrons": "30 σ, 32 π, 12 δ", "spin": 0, "S²": 0.0, "highest_filled_level_eV": -3.76, "dipole_D": 1.99, "starts_tried": 9}, {"distance_Å": 0.6, "screening": 0.0354, "electrons": "30 σ, 32 π, 12 δ", "spin": 0, "S²": 0.0, "highest_filled_level_eV": -4.55, "dipole_D": 1.51, "starts_tried": 10}, {"distance_Å": 0.7, "screening": 0.0238, "electrons": "30 σ, 32 π, 12 δ", "spin": 0, "S²": 0.0, "highest_filled_level_eV": -3.84, "dipole_D": 1.55, "starts_tried": 13}, {"distance_Å": 0.8, "screening": 0.0169, "electrons": "30 σ, 32 π, 12 δ", "spin": 0, "S²": 0.0, "highest_filled_level_eV": -3.24, "dipole_D": 1.51, "starts_tried": 13}, {"distance_Å": 0.9, "screening": 0.0124, "electrons": "30 σ, 32 π, 12 δ", "spin": 0, "S²": 0.0, "highest_filled_level_eV": -2.66, "dipole_D": 1.32, "next_configuration_eV": 0.8, "starts_tried": 13}, {"distance_Å": 1.0, "screening": 0.00921, "electrons": "31 σ, 32 π, 11 δ", "spin": 2, "S²": 2.0, "highest_filled_level_eV": -3.2, "dipole_D": -0.64, "spin_in_other_methods": {"LDA": 0, "PBE0": 0, "ωB97M-V": 0, "MP2": 0, "CCSD(T)": 0}, "next_configuration_eV": 0.17, "starts_tried": 20}, {"distance_Å": 1.1, "screening": 0.00682, "electrons": "31 σ, 32 π, 11 δ", "spin": 2, "S²": 2.0, "highest_filled_level_eV": -2.65, "dipole_D": -0.12, "spin_in_other_methods": {"Hartree–Fock": 4}, "next_configuration_eV": 0.44, "starts_tried": 18}, {"distance_Å": 1.2, "screening": 0.00503, "electrons": "32 σ, 32 π, 10 δ", "spin": 4, "S²": 6.01, "highest_filled_level_eV": -2.71, "dipole_D": -2.32, "spin_in_other_methods": {"LDA": 2, "ωB97M-V": 2, "MP2": 0, "CCSD(T)": 2}, "next_configuration_eV": 0.16, "starts_tried": 26}, {"distance_Å": 1.3, "screening": 0.0037, "electrons": "32 σ, 32 π, 10 δ", "spin": 4, "S²": 6.01, "highest_filled_level_eV": -3.24, "dipole_D": -1.05, "spin_in_other_methods": {"ωB97M-V": 2, "CCSD(T)": 2}, "next_configuration_eV": 0.57, "starts_tried": 19}, {"distance_Å": 1.4, "screening": 0.00271, "electrons": "33 σ, 32 π, 9 δ", "spin": 2, "S²": 2.01, "highest_filled_level_eV": -3.29, "dipole_D": -0.13, "spin_in_other_methods": {"LDA": 0, "PBE0": 0, "ωB97M-V": 0, "Hartree–Fock": 0, "MP2": 0, "CCSD(T)": 0}, "next_configuration_eV": 0.12, "starts_tried": 19}, {"distance_Å": 1.5, "screening": 0.00189, "electrons": "34 σ, 32 π, 8 δ", "spin": 0, "S²": 0.0, "highest_filled_level_eV": -3.71, "dipole_D": 0.26, "next_configuration_eV": 0.22, "starts_tried": 15}, {"distance_Å": 1.6, "screening": 0.00125, "electrons": "34 σ, 32 π, 8 δ", "spin": 0, "S²": 0.0, "highest_filled_level_eV": -3.63, "dipole_D": 0.7, "next_configuration_eV": 0.38, "starts_tried": 12}, {"distance_Å": 1.8, "screening": 0.000389, "electrons": "34 σ, 32 π, 8 δ", "spin": 0, "S²": 0.0, "highest_filled_level_eV": -3.63, "dipole_D": 0.95, "next_configuration_eV": 0.46, "starts_tried": 12}, {"distance_Å": 2.0, "screening": -0.000116, "electrons": "34 σ, 32 π, 8 δ", "spin": 0, "S²": 0.0, "highest_filled_level_eV": -3.75, "dipole_D": 1.02, "next_configuration_eV": 0.38, "starts_tried": 12}, {"distance_Å": 2.2, "screening": -0.000396, "electrons": "34 σ, 32 π, 8 δ", "spin": 0, "S²": 0.0, "highest_filled_level_eV": -3.92, "dipole_D": 1.32, "next_configuration_eV": 0.24, "starts_tried": 14}]}, "convergence_with_the_basis": [{"distance_Å": 0.45, "r²SCAN_eV": {"double_zeta": 2941.0, "triple_zeta": 2919.2, "quadruple_zeta": 2916.1}, "triple_over_quadruple_in_%": 0.1}, {"distance_Å": 0.9, "r²SCAN_eV": {"double_zeta": 272.3, "triple_zeta": 271.2, "quadruple_zeta": 270.2}, "triple_over_quadruple_in_%": 0.4}, {"distance_Å": 1.5, "r²SCAN_eV": {"double_zeta": 24.8, "triple_zeta": 24.74, "quadruple_zeta": 24.68}, "triple_over_quadruple_in_%": 0.3}, {"distance_Å": 1.8, "r²SCAN_eV": {"double_zeta": 4.217, "triple_zeta": 4.245, "quadruple_zeta": 4.216}, "triple_over_quadruple_in_%": 0.7}], "against_VASP": {"about": "How close VASP's PAW files can come. These are other runs than those above: r²SCAN without spin and with Fermi smearing of 0.3 eV, for the pair and its atoms, so that both codes treat spin and occupations alike. The values are free energies. VASP had its PBE-made files, a cubic box of 11 Å and the stated cutoff. Its error is against PySCF with all electrons, and includes those of its frozen cores, its overlapping spheres, its cutoff and its box, and that of PySCF's basis. The box's reached 3.5% in tests with Cs, at 3 eV. VASP's error is given as a percentage only where the all-electron repulsion is over 3 eV. A null is a run that didn't converge or finish, as VASP's may not where its spheres overlap far.", "values": [{"distance_Å": 1.0, "all_electrons_eV": 181.2, "VASP_eV": {"Br and Y_sv at 400 eV": 132.8, "Br_GW and Y_sv_GW at 900 eV": 183.4}, "error_in_%": {"Br and Y_sv at 400 eV": -26.7, "Br_GW and Y_sv_GW at 900 eV": 1.2}}, {"distance_Å": 1.1, "all_electrons_eV": 122.2, "VASP_eV": {"Br and Y_sv at 400 eV": 92.36, "Br_GW and Y_sv_GW at 900 eV": 124.5}, "error_in_%": {"Br and Y_sv at 400 eV": -24.4, "Br_GW and Y_sv_GW at 900 eV": 1.9}}, {"distance_Å": 1.2, "all_electrons_eV": 83.1, "VASP_eV": {"Br and Y_sv at 400 eV": 65.31, "Br_GW and Y_sv_GW at 900 eV": 84.22}, "error_in_%": {"Br and Y_sv at 400 eV": -21.4, "Br_GW and Y_sv_GW at 900 eV": 1.3}}, {"distance_Å": 1.3, "all_electrons_eV": 56.85, "VASP_eV": {"Br and Y_sv at 400 eV": 46.59, "Br_GW and Y_sv_GW at 900 eV": 57.23}, "error_in_%": {"Br and Y_sv at 400 eV": -18.0, "Br_GW and Y_sv_GW at 900 eV": 0.7}}, {"distance_Å": 1.4, "all_electrons_eV": 38.26, "VASP_eV": {"Br and Y_sv at 400 eV": 32.87, "Br_GW and Y_sv_GW at 900 eV": 38.37}, "error_in_%": {"Br and Y_sv at 400 eV": -14.1, "Br_GW and Y_sv_GW at 900 eV": 0.3}}, {"distance_Å": 1.5, "all_electrons_eV": 24.98, "VASP_eV": {"Br and Y_sv at 400 eV": 22.56, "Br_GW and Y_sv_GW at 900 eV": 24.95}, "error_in_%": {"Br and Y_sv at 400 eV": -9.7, "Br_GW and Y_sv_GW at 900 eV": -0.1}}, {"distance_Å": 1.6, "all_electrons_eV": 15.66, "VASP_eV": {"Br and Y_sv at 400 eV": 14.73, "Br_GW and Y_sv_GW at 900 eV": 15.59}, "error_in_%": {"Br and Y_sv at 400 eV": -5.9, "Br_GW and Y_sv_GW at 900 eV": -0.4}}, {"distance_Å": 1.8, "all_electrons_eV": 4.524, "VASP_eV": {"Br and Y_sv at 400 eV": 4.438, "Br_GW and Y_sv_GW at 900 eV": 4.446}, "error_in_%": {"Br and Y_sv at 400 eV": -1.9, "Br_GW and Y_sv_GW at 900 eV": -1.7}}, {"distance_Å": 2.0, "all_electrons_eV": -0.877, "VASP_eV": {"Br and Y_sv at 400 eV": -0.899, "Br_GW and Y_sv_GW at 900 eV": -0.932}}, {"distance_Å": 2.2, "all_electrons_eV": -3.309, "VASP_eV": {"Br and Y_sv at 400 eV": -3.33, "Br_GW and Y_sv_GW at 900 eV": -3.341}}]}, "notes_on_the_results": {"doubts": ["At 1.2 Å a coupled-cluster amplitude is over 0.25, so one determinant describes the pair poorly, and MP2 and CCSD(T) are less sure there."]}, "run_times": ["a free atom's levels in PySCF, in r²SCAN and then Hartree–Fock, to choose its frozen core, 2 runs (1 atoms): 4 to 5 s each on 16 vCPUs (AMD EPYC).", "all-electron runs of a free atom in PySCF: a search of its configurations in r²SCAN, and then LDA, PBE0, ωB97M-V, Hartree–Fock, MP2 and CCSD(T), 2 runs (1 atoms): 13 to 101 s each on 16 vCPUs (AMD EPYC).", "all-electron runs of the pair at each distance in PySCF: a search of its configurations in r²SCAN, and then LDA, PBE0, ωB97M-V, Hartree–Fock, MP2 and CCSD(T) (2 atoms): 3,633 s on 32 vCPUs (AMD EPYC).", "a search of the pair's configurations, in all-electron Hartree–Fock in PySCF (2 atoms): 1,761 s on 16 vCPUs (AMD EPYC).", "all-electron runs of a free atom in PySCF, from each high-spin filling of its s and d orbitals: r²SCAN, LDA, PBE0, ωB97M-V, Hartree–Fock, MP2 and CCSD(T) (1 atoms): 120 s on 16 vCPUs (AMD EPYC).", "all-electron r²SCAN single points without spin in PySCF, of the pair and its atoms (2 atoms): 151 s on 16 vCPUs (AMD EPYC)."]}